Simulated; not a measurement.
{"formula": "BiSbTe3", "space_group": "P2/m", "property": "a dopant's or impurity's charge states, levels and formation energy", "of": {"defect": "Li on Bi's site"}, "series": ["Guests on Bi's site in BiSbTe3 (P2/m)", "Li on Bi's site in different crystals"], "results": {"r²SCAN+rVV10": {"method": {"name": "r²SCAN+rVV10 supercell at one k-point, searched from several starting structures in PBEsol, corrected for its size, and set against HSE06's band edges, with the energies of the states that are stable or nearly so from a larger supercell of 100 atoms at four k-points", "program": "VASP 6.6.1 for the supercells and the alignment of the band edges, and our DFT code for the host's permittivities, gap in HSE06 and competing phases, with our own scripts for the search, the relaxations and the size correction", "known_error": "As it's run here, against 16 measured levels of s and p elements on a site (12 in Si or Ge), this method was 0.09 eV off on average, or 7% of the gap (34% at worst), where guessing mid-gap is 31% off. That passed our mark. It gave no value for 2 more. For impurities of all sorts it missed our pass mark in Ge, since it lacked over a fifth of the levels and it often mistook the change from one guest to another: 29 levels were 24% of the gap off on average, and mostly too high. The tests of the method as it's run here weren't blind: the calculation, and our rules for which values count, were refined after results on those cases had been seen, though nothing was fitted to them. Formation energies were checked only for 8 interstitial 3d metals in Si, and were 0.43 eV (16%) from measured ones on average, and mostly too low.", "formation_energies": "They are VASP's, all raised by 0.02 eV, which is our DFT code's difference from it on single points at a charge of −2, each with its own elements. That is because VASP's PAW files here are lighter."}, "values": {"host_band_gap_in_HSE06_eV": 0.6, "stable_charges": [0, -1, -2], "further_charges_may_be_stable": true, "transition_levels": [{"charges": "0/-1", "rests_on": "a hydrogen-like model with r²SCAN's band mass", "above_valence_band_eV": 0.0, "below_conduction_band_eV": 0.6, "kind": "shallow acceptor"}, {"charges": "-1/-2", "rests_on": "a hydrogen-like model with r²SCAN's band mass", "above_valence_band_eV": 0.0, "below_conduction_band_eV": 0.6, "kind": "shallow acceptor"}], "formation_energy_with_fermi_level_at_valence_band_top_eV": {"0": 0.56, "-1": 0.56, "-2": 0.57}, "formation_energy_with_fermi_level_in_mid_gap_eV": -0.04, "growth_for_these_energies": {"favours_the_defect": "most", "chemical_potentials_from_elements_at_0_K_eV": {"Li": -1.77, "Bi": -0.67}, "in_equilibrium_with": ["elemental Te", "solid Bi₂Te₃ from the Materials Project", "solid Li₂Te from the Materials Project"]}}, "bader_charges": {"method": "Bader's partition of r²SCAN+rVV10's density in our DFT code, on VASP's structures and spins, in units of e. They are usually much smaller than formal charges.", "by_the_cell's_charge": {"−2": {"guest": 0.89, "atom_that_it_replaces": 0.77, "nearest_neighbours": [{"element": "Te", "count": 6, "mean_charge": -0.62, "in_the_perfect_crystal": -0.5}]}}}, "second_code": {"method": "Our DFT code repeated the stable states in r²SCAN+rVV10 as single points on VASP's structures and spins, with its own PAW files and its own energies of the elements. It then searched each for a lower electronic state, with the spin free and the atoms held. The structures, the band edges, any change in a larger supercell and any hydrogen-like estimate are taken from the first calculation, so those aren't checked.", "formation_energy_from_the_elements_in_mid_gap": {"VASP_eV": -1.15, "dft_eV": -1.13, "difference_as_percent": 1.7}, "search_by_charge": {"−2": "It found no state more than 0.05 eV lower."}}}, "HSE06": {"method": {"name": "HSE06 supercell at one k-point, with the atoms relaxed from where r²SCAN+rVV10 left them after a search in PBEsol, and corrected for its size, with r²SCAN+rVV10's changes of energy in a larger supercell of 100 atoms at four k-points", "program": "Our DFT code, after the semilocal runs in VASP 6.6.1, with our own scripts for the search, the relaxations and the size correction", "known_error": "As it's run here, against 18 measured levels of s and p elements on a site (13 in Si or Ge), this method was 0.08 eV off on average, or 9% of the gap (36% at worst), and mostly too high, where guessing mid-gap is 32% off. That passed our mark. For impurities of all sorts it missed our pass mark in Ge, since it lacked over a fifth of the levels and it often mistook the change from one guest to another: 30 levels were 24% of the gap off on average, and mostly too high. The tests of the method as it's run here weren't blind: the calculation, and our rules for which values count, were refined after results on those cases had been seen, though nothing was fitted to them."}, "values": {"host_band_gap_eV": 0.63, "stable_charges": [0, -1, -2], "further_charges_may_be_stable": true, "transition_levels": [{"charges": "0/-1", "rests_on": "a hydrogen-like model with r²SCAN's band mass", "above_valence_band_eV": 0.0, "below_conduction_band_eV": 0.63, "kind": "shallow acceptor"}, {"charges": "-1/-2", "rests_on": "a hydrogen-like model with r²SCAN's band mass", "above_valence_band_eV": 0.0, "below_conduction_band_eV": 0.63, "kind": "shallow acceptor"}]}}, "DD-RSH-CAM": {"method": {"name": "DD-RSH-CAM supercell at one k-point, with the atoms relaxed from where r²SCAN+rVV10 left them after a search in PBEsol, and corrected for its size, with r²SCAN+rVV10's changes of energy in a larger supercell of 100 atoms at four k-points", "program": "Our DFT code, after the semilocal runs in VASP 6.6.1, with our own scripts for the search, the relaxations and the size correction", "known_error": "As it's run here, against 16 measured levels of s and p elements on a site (13 in Si or Ge), this method was 0.10 eV off on average, or 10% of the gap (42% at worst), and mostly too high, where guessing mid-gap is 31% off. That passed our mark. It gave no value for 2 more. For impurities of all sorts it missed our pass mark in Ge, since it lacked over a fifth of the levels and it often mistook the change from one guest to another: 30 levels were 23% of the gap off on average, and mostly too high. The tests of the method as it's run here weren't blind: the calculation, and our rules for which values count, were refined after results on those cases had been seen, though nothing was fitted to them."}, "values": {"host_band_gap_eV": 0.47, "stable_charges": [0, -1, -2], "further_charges_may_be_stable": true, "transition_levels": [{"charges": "0/-1", "rests_on": "a hydrogen-like model with r²SCAN's band mass", "above_valence_band_eV": 0.0, "below_conduction_band_eV": 0.47, "kind": "shallow acceptor"}, {"charges": "-1/-2", "rests_on": "a hydrogen-like model with r²SCAN's band mass", "above_valence_band_eV": 0.0, "below_conduction_band_eV": 0.47, "kind": "shallow acceptor"}]}}}, "agreement": "The functionals r²SCAN+rVV10, HSE06 and DD-RSH-CAM agree that this defect can turn negative (an acceptor level), and that it is stable at a charge of 0, −1 and −2. A level counts here however deep it is, and needn't dope the crystal. Further charges may be stable in each. Of the levels that can be compared, (0/−1) differs most: r²SCAN+rVV10, HSE06 and DD-RSH-CAM make it shallow by the same hydrogen-like model, and differ by under 1% of the gap. These results aren't independent: the hybrids start from r²SCAN+rVV10's structures and spins, or from each other's, and try no other charge, and r²SCAN+rVV10 takes HSE06's band edges.", "formation_energy_from_the_elements_in_mid_gap": {"about": "The guest comes from its element at 0 K, and any atom that it replaces returns to its own, so no compound limits their chemical potentials. The Fermi level is in the middle of HSE06's gap, and each method has its own lowest charge there. The elements have r²SCAN's structures and magnetic orders in each method, but for weak moments and moves worth under 0.05 eV, and any change that r²SCAN found in a larger supercell is added in each. Unless it's noted otherwise, the r²SCAN and rev-vdW-DF2 values are VASP's, shifted by our DFT code's difference from it on single points in r²SCAN. The HSE06 value comes from the same code and supercells as its levels, with no dispersion forces. The rev-vdW-DF2 value comes from single points in VASP on r²SCAN's structures and spins, at each charge within 0.5 eV of the lowest in r²SCAN. HSE06's and rev-vdW-DF2's formation energies haven't been checked against measurements.", "r²SCAN+rVV10": {"program": "VASP, shifted towards our DFT code", "charge": -2, "energy_eV": -1.13}, "HSE06": {"program": "our DFT code", "charge": -2, "energy_eV": -1.21, "by_charge_with_fermi_level_at_valence_band_top_eV": {"−2": -0.57}}, "rev-vdW-DF2": {"program": "VASP, shifted towards our DFT code", "charge": -2, "energy_eV": -0.95}, "agreement": {"on_the_sign": "they agree", "spread_eV": 0.26, "spread_as_percent_of_the_mean_size": 24}}, "explaining_quantities": {"about": "These are for the first supercell, and the charges that came out stable, except those whose energy is only an estimate. Each functional relaxes from the last one's structure, and stops once it's predicted to gain under 8 meV more (16 in r²SCAN, after its first step), so distances may be a few hundredths of an Å off its own minimum, or still the last one's. One k-point can split bonds that should be equal, by as much as 6% for a soft centre in a narrow gap, and so a splitting of that size doesn't show a real distortion. A guest's move off its site may be false too. Orbitals are Kohn–Sham ones at the supercell's one k-point, which misses the band edges, and count from that functional's own valence-band top with no correction for the cell's charge, so they aren't transition levels. The nearest atoms needn't all be bonded.", "host_band_edges_on_r²SCAN+rVV10's_structure_with_the_mean_potentials_aligned": {"r²SCAN+rVV10": {"valence_band_top_eV": 0.0, "conduction_band_bottom_eV": 0.44}, "HSE06": {"valence_band_top_eV": -0.16, "conduction_band_bottom_eV": 0.44}}, "host_static_permittivity_in_r²SCAN_principal_values": [27.1, 157.0, 159.9], "r²SCAN+rVV10": {"moments_and_shares": "within VASP's atomic spheres", "nearest_atoms_of_the_replaced_atom_Å": {"Te": [3.05, 3.06, 3.09, 3.22, 3.22, 3.24]}, "by_charge": {"-2": {"no_atom_moved_in_this_functional": true, "nearest_atoms_Å": {"Te": [2.9, 2.91, 2.93, 3.18, 3.2, 3.22]}, "guest_off_its_site_Å": 0.04, "largest_move_of_a_host_atom_Å": 0.17, "the_cell's_moment_μB": 0, "highest_filled_orbital": {"eV": -0.22, "percent_on_the_guest": 0}, "lowest_empty_orbital": {"eV": 0.7, "percent_on_the_guest": 0}}}}, "HSE06": {"moments_and_shares": "Hirshfeld's and Voronoi's, in our DFT code", "nearest_atoms_of_the_replaced_atom_Å": {"Te": [3.04, 3.06, 3.08, 3.21, 3.21, 3.23]}, "by_charge": {"-2": {"nearest_atoms_Å": {"Te": [2.9, 2.91, 2.92, 3.17, 3.19, 3.23]}, "guest_off_its_site_Å": 0.04, "largest_move_of_a_host_atom_Å": 0.16, "the_cell's_moment_μB": 0, "highest_filled_orbital": {"eV": -0.23, "percent_on_the_guest": 0}, "lowest_empty_orbital": {"eV": 0.97, "percent_on_the_guest": 1}}}}, "DD-RSH-CAM": {"moments_and_shares": "Hirshfeld's and Voronoi's, in our DFT code", "nearest_atoms_of_the_replaced_atom_Å": {"Te": [3.05, 3.06, 3.09, 3.22, 3.22, 3.24]}, "by_charge": {"-2": {"nearest_atoms_Å": {"Te": [2.9, 2.9, 2.92, 3.18, 3.2, 3.23]}, "guest_off_its_site_Å": 0.04, "largest_move_of_a_host_atom_Å": 0.17, "the_cell's_moment_μB": 0, "highest_filled_orbital": {"eV": -0.24, "percent_on_the_guest": 1}, "lowest_empty_orbital": {"eV": 0.79, "percent_on_the_guest": 1}}}}}, "structure": {"host": {"relaxed_in": "r²SCAN+rVV10", "relaxed_by": "our DFT code", "cell": {"a": 7.526, "b": 4.339, "c": 10.692, "beta": 103.61}, "sites": [["Bi", "2m", 0.3967, 0, 0.1951], ["Sb", "2n", 0.1013, 0.5, 0.8084], ["Te", "1a", 0, 0, 0], ["Te", "1e", 0.5, 0.5, 0], ["Te", "2m", 0.2064, 0, 0.646], ["Te", "2n", 0.2771, 0.5, 0.3604]], "starting_structure": "an ordered model of a disordered alloy, made by putting other elements into a structure from the Materials Project or the Crystallography Open Database and relaxing it with the learned potential PET-OMat"}, "defect_in_r²SCAN+rVV10": {"supercell_vectors_Å": [[-7.526, 8.678, 0.004], [5.016, 4.339, 10.388], [2.51, 8.678, -10.393]], "the_16_nearest_atoms_from_the_guest_by_charge_Å": {"-2": [["Te", -1.23, -2.11, 1.57], ["Te", -1.24, 2.06, 1.64], ["Te", 2.51, -0.03, 1.5], ["Te", 1.25, 2.09, -2.04], ["Te", -2.46, -0.05, -2.04], ["Te", 1.21, -2.17, -2.06], ["Sb", -3.66, 2.14, -0.03], ["Bi", -0.05, 4.25, 0.01], ["Sb", -3.65, -2.19, -0.05], ["Sb", 3.74, 2.07, -0.06], ["Bi", -0.02, -4.3, -0.01], ["Sb", 3.74, -2.15, -0.04], ["Sb", -1.28, 2.13, -4.05], ["Bi", 2.5, -0.04, -4.07], ["Sb", -1.25, -2.22, -4.06], ["Te", -4.89, -0.04, 1.63]]}}}, "notes": {"on all the methods": ["Charges from 0 to −2 were calculated, in a supercell of 50 atoms whose images lie 11.5 Å apart. There, at one mean-value k-point, away from Γ, VASP relaxed 26 defect structures with PBEsol, and then, with r²SCAN+rVV10, the best at each charge that the defect held. A relaxation stops, often at its first step in the second functional, once it is predicted to gain under 4 meV more in the first or 8 meV in the second (16 after its first step), and that gain is counted. One that runs out of steps may have up to 50 meV left. The size correction (after Kumagai and Oba) uses a static permittivity of 27 to 160 by axis. Across a direct gap of only 0.47 eV that permittivity may be too large, and so the correction too small. It may also be unconverged. Of the structures in PBEsol, 4 began from random distortions, at a charge of −2. Where PBEsol left other forms near the best there, the lowest few were relaxed in r²SCAN+rVV10 too. Last, one in PBEsol began from the best structure of a nearby charge. That stage found no clearly lower state that is counted.", "No run was made at a positive charge, since the search stops where PBEsol shows no level of the defect's own for more holes, so such a state isn't ruled out.", "Only the nearest neighbours are listed, so longer bonds may be left out.", "Every value leaves out spin–orbit coupling, which in r²SCAN+rVV10 narrows the host's gap by 0.35 eV (78%).", "The host was relaxed with its symmetry kept. On a coarser k-mesh that both codes took, VASP's gap with the supercell's PAW files differs from our DFT code's in HSE06 by −0.069 eV (−11.4%), and in DD-RSH-CAM by −0.055 eV (−11.9%). The conduction-band bottom is set by our DFT code's gap, so depths below it from VASP's cells would change by as much against VASP's own.", "DD-RSH-CAM's share of exact exchange comes from the electronic permittivity in r²SCAN, and wasn't made self-consistent. Fitted to the screening in the random-phase approximation on r²SCAN's bands, its inverse range is 1.17 Å⁻¹.", "Spin–orbit coupling closes the host's gap in r²SCAN, or nearly does, and may invert its bands, so that gap's change may understate how far the edges move.", "The search can still miss a lower structure. In 91 settled defects of a random sample, twelve further random starting structures at each charge that they held lowered the least energy at some Fermi level by over 0.1 eV in 11, in r²SCAN's first supercell. The median of those falls was 0.4 eV (17% of the gap), and the largest 1.9 eV. Counting unstable charges too, 27 of 424 states fell by over 0.1 eV. This record's values include no such further random structures.", "To scale any error here, 0.1 eV is 17% of this crystal's gap in HSE06. The tests and other runs of ours that the methods' notes cite mostly used earlier builds of the programs."], "on r²SCAN+rVV10": ["Aligned by the mean electrostatic potential, HSE06's valence-band top lies 0.16 eV below r²SCAN+rVV10's, and its conduction-band bottom 0.01 eV above r²SCAN+rVV10's, whose gap is 0.44 eV with the supercell's settings. Unless it is said below, a deep level stays put while those edges move, so its depth changes by that edge's shift.", "With r²SCAN+rVV10, VASP also relaxed the states that are stable or nearly so in a larger supercell, of 100 atoms whose images lie 15.1 Å apart, and corrected them likewise. That changed their energies by +0.07 eV at −2. In that cell they and the perfect crystal were last relaxed with four k-points in place of one, which by itself changed their energies by up to 0.01 eV. The results include those changes, while the structures are the first cell's. Any other charge takes the change of the nearest one that was repeated. Counting from the valence-band top, the first cell alone gave (0/−1) shallow, under 0.01 eV from the valence-band top by a hydrogen-like model; (−1/−2) shallow, under 0.01 eV from the valence-band top by a hydrogen-like model.", "The level (0/−1) is shallow: no deeper state of its hole was found by a search that began in PBEsol, and a hydrogen-like model with a calculated band mass of 0.17 free-electron masses binds it by under 0.01 eV. The level (−1/−2) is shallow: no deeper state of its hole was found by a search that began in PBEsol, and a hydrogen-like model with a calculated band mass of 0.17 free-electron masses binds it by under 0.01 eV.", "At a charge of −2, it has 6 Te at 2.90 to 3.22 Å, where Bi had 6 Te at 3.06 to 3.23 Å.", "At a charge of 0 it or the atoms near it can rearrange, but the best such structure that was found misses being stable by 0.71 eV where it comes nearest: it has 6 Te at 2.88 to 3.27 Å, where Bi had 6 Te at 3.06 to 3.23 Å, and lies 0.5 Å off the site, and 2 Te atoms have moved 0.7 to 0.9 Å towards the defect's site, and two Te have formed a bond of 2.84 Å.", "These energies put the crystal 2 meV per atom above its competing phases of other formulas, which is within the functional's error, so it is taken as level with them, which narrows the chemical potentials' range or fixes them.", "With the Fermi level less than 0.32 eV below the conduction-band bottom its energy is below zero, so it would form until it had pushed the Fermi level back.", "The chemical potentials rest on energies at 0 K in r²SCAN+rVV10, by our DFT code, of the elements, the host and any competing phases, each relaxed within its symmetry and searched for lower magnetic states in small cells. Those phases were picked from lists of known and predicted crystals by earlier calculations and learned potentials' estimates, so one may have been missed. Unmeasured cells that seem to be only the host with a little of the guest weren't counted."], "on HSE06": ["Our DFT code then relaxed the perfect cell and three of the defect's structures in HSE06, on the same lattice but without dispersion forces. The perfect cell's atoms moved by up to 0.05 Å, which gained 0.05 eV, and the defect's structures were given the same moves beforehand. The valence-band top and the gap of 0.63 eV are HSE06's by our DFT code for the crystal's own cell, whose atoms were relaxed likewise, but on a k-mesh and with its symmetry kept. That widened the gap by 0.03 eV.", "At each structure's end our DFT code searched for a lower electronic state, with the net spin free. The atoms were held in that search, so it can miss a state that is lower only once they have moved. For the states that count it found none more than 0.03 eV lower.", "With r²SCAN+rVV10, VASP also relaxed the states that are stable or nearly so in a larger supercell, of 100 atoms whose images lie 15.1 Å apart, and corrected them likewise. That changed their energies by +0.07 eV at −2. In that cell they and the perfect crystal were last relaxed with four k-points in place of one, which by itself changed their energies by up to 0.01 eV. HSE06 wasn't run in that cell, and its energies at those charges are given the same changes. Any other charge takes the change of the nearest one that was repeated.", "As the Fermi level rises through the gap, the defect's charge goes from 0 to −1, then −2. (0/−1) is shallow: no deeper state of its hole was found, and a hydrogen-like model with a calculated band mass of 0.17 free-electron masses binds it by under 0.01 eV. (−1/−2) is shallow: no deeper state of its hole was found, and a hydrogen-like model with a calculated band mass of 0.17 free-electron masses binds it by under 0.01 eV. No positive state was found to be stable in the gap.", "Counting from the valence-band top, the study from r²SCAN+rVV10's energies, in HSE06's gap of 0.60 eV on r²SCAN's structure, has (0/−1) shallow, under 0.01 eV from the valence-band top by a hydrogen-like model; (−1/−2) shallow, under 0.01 eV from the valence-band top by a hydrogen-like model.", "At a charge of −2, it has 6 Te at 2.90 to 3.23 Å, where Bi had 6 Te at 3.06 to 3.22 Å.", "At a charge of 0 it can rearrange, but the best such structure that was found misses being stable by 0.54 eV where it comes nearest: it has 6 Te at 2.88 to 3.28 Å, where Bi had 6 Te at 3.06 to 3.22 Å, and lies 0.5 Å off the site, and 2 Te atoms have moved 0.7 to 0.9 Å towards the defect's site, and two Te have formed a bond of 2.78 Å.", "In HSE06 some of the charge is in a band at a charge of −1, so that state is left out.", "The defect's own relaxation in HSE06 gained 0.04 eV at 0 and 0.01 eV at −2.", "These further numbers aren't settled. A state at a charge of −1 isn't counted, since some of the charge is in a band. If it is counted, then by HSE06's own states, at 0, −1 and −2, (−1/−2) lies 0.12 eV inside the valence band. The energy of so spread a hole depends on the cell. At its one k-point, the perfect crystal's highest filled level lies 0.21 eV below the valence-band top, and the hole gains up to 0.08 eV by exchange with itself.", "A shallow level's depth isn't the hybrid's own, since the model takes the mass and permittivity that the study in r²SCAN used."], "on DD-RSH-CAM": ["Our DFT code then relaxed the perfect cell and three of the defect's structures in DD-RSH-CAM, on the same lattice but without dispersion forces. The perfect cell's atoms moved by up to 0.02 Å, which gained 0.00 eV, and the defect's structures were given the same moves beforehand. The valence-band top and the gap of 0.47 eV are DD-RSH-CAM's by our DFT code for the crystal's own cell, whose atoms were relaxed likewise, but on a k-mesh and with its symmetry kept. That widened the gap by 0.01 eV. DD-RSH-CAM's share of exact exchange falls from 100% at short range to 3% at long range, which is the inverse of the crystal's electronic permittivity, and is half way between at 0.4 Å.", "At each structure's end our DFT code searched for a lower electronic state, with the net spin free. The atoms were held in that search, so it can miss a state that is lower only once they have moved. For the states that count it found none more than 0.03 eV lower.", "With r²SCAN+rVV10, VASP also relaxed the states that are stable or nearly so in a larger supercell, of 100 atoms whose images lie 15.1 Å apart, and corrected them likewise. That changed their energies by +0.07 eV at −2. In that cell they and the perfect crystal were last relaxed with four k-points in place of one, which by itself changed their energies by up to 0.01 eV. DD-RSH-CAM wasn't run in that cell, and its energies at those charges are given the same changes. Any other charge takes the change of the nearest one that was repeated.", "As the Fermi level rises through the gap, the defect's charge goes from 0 to −1, then −2. (0/−1) is shallow: no deeper state of its hole was found, and a hydrogen-like model with a calculated band mass of 0.17 free-electron masses binds it by under 0.01 eV. (−1/−2) is shallow: no deeper state of its hole was found, and a hydrogen-like model with a calculated band mass of 0.17 free-electron masses binds it by under 0.01 eV. No positive state was found to be stable in the gap.", "Counting from the valence-band top, the study from r²SCAN+rVV10's energies, in HSE06's gap of 0.6 eV, has (0/−1) shallow, under 0.01 eV from the valence-band top by a hydrogen-like model; (−1/−2) shallow, under 0.01 eV from the valence-band top by a hydrogen-like model.", "At a charge of −2, it has 6 Te at 2.90 to 3.23 Å, where Bi had 6 Te at 3.06 to 3.23 Å.", "At a charge of 0 it can rearrange, but the best such structure that was found misses being stable by 0.77 eV where it comes nearest: it has 6 Te at 2.88 to 3.27 Å, where Bi had 6 Te at 3.06 to 3.23 Å, and lies 0.5 Å off the site, and 2 Te atoms have moved 0.7 to 0.9 Å towards the defect's site, and two Te have formed a bond of 2.79 Å.", "In DD-RSH-CAM some of the charge is in a band at a charge of −1, so that state is left out.", "The defect's own relaxation in DD-RSH-CAM gained 0.01 eV at 0 and 0.01 eV at −2.", "These further numbers aren't settled. A state at a charge of −1 isn't counted, since some of the charge is in a band. If it is counted, then by DD-RSH-CAM's own states, at 0, −1 and −2, (−1/−2) lies 0.16 eV inside the valence band. The energy of so spread a hole depends on the cell. At its one k-point, the perfect crystal's highest filled level lies 0.23 eV below the valence-band top, and the hole gains up to 0.06 eV by exchange with itself.", "A shallow level's depth isn't the hybrid's own, since the model takes the mass and permittivity that the study in r²SCAN used."]}, "run_times": ["HSE06 single point, with a search for lower states, in our DFT code (50 atoms): 288 s on 8 vCPUs (AMD EPYC).", "HSE06 relaxation, with a search for lower states, in our DFT code, 4 runs (50 atoms): 207 to 1,014 s each on 8 vCPUs (AMD EPYC, Intel Xeon).", "HSE06 band edges of the host in our DFT code (10 atoms): 12 s on 16 vCPUs (AMD EPYC).", "HSE06 relaxation of the host's own cell in our DFT code (10 atoms): 47 s on 8 vCPUs (AMD EPYC).", "HSE06 band edges of the host in our DFT code (10 atoms): 24 s on 8 vCPUs (AMD EPYC).", "DD-RSH-CAM single point, with a search for lower states, in our DFT code (50 atoms): 388 s on 8 vCPUs (AMD EPYC).", "DD-RSH-CAM relaxation, with a search for lower states, in our DFT code, 4 runs (50 atoms): 279 to 600 s each on 8 vCPUs (AMD EPYC, Intel Xeon).", "DD-RSH-CAM band edges of the host in our DFT code (10 atoms): 14 s on 16 vCPUs (AMD EPYC).", "DD-RSH-CAM relaxation of the host's own cell in our DFT code (10 atoms): 58 s on 8 vCPUs (AMD EPYC).", "DD-RSH-CAM band edges of the host in our DFT code (10 atoms): 74 s on 8 vCPUs (Intel Xeon).", "HSE06 single point of a reference in our DFT code, 2 runs (1 to 2 atoms): 7 to 16 s each on 8 vCPUs (AMD EPYC).", "r²SCAN+rVV10 single point, with a search for lower states, in our DFT code, 2 runs (50 atoms): 40 to 63 s each on 8 vCPUs (AMD EPYC, Intel Xeon).", "r²SCAN+rVV10 single point of a reference in our DFT code, 2 runs (1 to 2 atoms): 6 to 7 s each on 8 vCPUs (Intel Xeon)."]}